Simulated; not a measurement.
{"what": "Modifying a surface, as before an etch: added I, on bare Ru(0001)", "coverage": "3 I atoms in the cell, which is 4.0 per nm², or 1/4 for each (1×1) cell of the unreconstructed face", "series": "The coverage changes, through 1, 3, 4, 6 and 9 in the cell.", "method": "Plane-wave PAW DFT in our DFT code, with a smooth cutoff centred on 570 eV, a shifted 4×4 mesh, a dipole correction, and Gaussian smearing of 0.2 eV, extrapolated to zero. Slabs and gases were relaxed in r²SCAN+rVV10. RPBE and rev-vdW-DF2 are single points on the r²SCAN+rVV10 structures and lattice, and of those only rev-vdW-DF2 has dispersion. The cell keeps the untreated lattice, so a modified layer can be strained. Energies have no zero-point, thermal or spin–orbit terms, and none is a barrier. Each slab's energy had a search for lower electronic states, spin-polarised ones included. Each gas is the lowest of a few shapes, in each functional's own lowest spin, which needn't be the measured ground state.", "starting_surface": "Ru₆₀, over 75.6 Å². The slab was cut from the bulk crystal, with 5 atomic layers. The lowest 2 are held at the bulk's places.", "search": "Basin hopping with short anneals, on the learned potentials PET-MAD-XS and PET-MAD-S (1.6), which have no spin, tried 9,600 structures, with the added atoms on the surface, in its bonds and beneath it. The lowest structures with other added elements were also tried here, first on a learned potential. The surface's own atoms could move, but none was added or lost. A structure didn't count if a molecule had come off, if two like added atoms had bonded, if one lay among the held atoms, or if it stood over 6 Å above the starting top. DFT calculated 6 of them and relaxed 5, with PET-MAD-S choosing the optimiser's steps. DFT ranked them without spin, apart from the few that had a search for lower states. The lowest in this cell needn't be the real surface's form, nor one that it can reach.", "known_errors": "This kind's check against measurements passed for structures, and missed for energies and levels. In r²SCAN+rVV10, 25 bond lengths of adatoms on metals, Si and Ge were off by a mean 1.3% (0.03 Å), and the commonest site was right in all 30 layers, though for I on Ni(100) the lowest structure was a rebuilt one, and not the measured overlayer. It overbound H, O, Cl and I on metals by a mean 12% of the bond to the free atom (0.41 eV in 14 cases, against a mark of 8%), and by 28% in the four with a halogen. On those 14, rev-vdW-DF2 erred by 12% and RPBE by 5%. They take the lowest calculated coverage, which can be below the measured one. In r²SCAN+rVV10, eight changes of a work function, ionisation energy or electron affinity were off by a mean 38% (0.51 eV, against a mark of 25%), and 11 of 12 measured signs were right. The largest error was 87% (2.6 eV), for O on diamond, where the search found a rebuilt layer that the real surface needn't have. Against nine measured enthalpies of reactions among main-group gases, the bare electronic energies were off by a mean 2% (0.16 eV) in r²SCAN+rVV10, 8% in RPBE, 5% in rev-vdW-DF2 and 2% in HSE06. Against four of tungsten's fluorides, which also lack spin–orbit coupling, r²SCAN+rVV10 overbound by a mean 7% (0.9 eV). Removal energies haven't been checked against measurements, and aren't etch rates. They can jump by several eV between coverages, with how well the hole heals. Of about 1,600 whose remaining atoms another calculation also reached, a fifth were over 10% lower with the rest in its lowest known form. RPBE's removal energies can be far below the others'. In one test each on Si, TiN and HfO₂, relaxing the slabs in RPBE at its own volume raised them by 1, 5 and 19% (up to 0.65 eV), which closed under a fifth of that difference. A second search, twice as hard and from another seed, ended over 0.05 eV a cell above or below the first in 3 of 78 plain overlayers, and in 33 of 76 rebuilt layers. Those 33 differed by a median 3% of the mean reaction energy (0.04 eV), and four by over 10%. On the same structures and one k-point, VASP differed from our DFT code by a mean 0.7% in both 173 reaction energies (0.01 eV) and 100 removal energies (0.03 eV). We relaxed two coverages of N on this face again in r²SCAN+rVV10, on a slab with two more free layers. That raised their mean energies from N₂ by 7 and 18% (0.10 and 0.03 eV), and moved their changes of the work function by under 10%.", "lowest_structure_in_r²SCAN+rVV10": "The added atoms lie on the surface, and break none of its back bonds.", "reaction_energies_eV (negative is downhill)": [{"reaction": "1/2 I₂(g) → I(surface)", "mean_from_the_starting_surface": {"r²SCAN+rVV10": -2.78, "RPBE": -1.85, "rev-vdW-DF2": -2.5}, "methods_on_its_sign": "they agree", "mean_from_1_to_3_in_the_cell": {"r²SCAN+rVV10": -2.8, "RPBE": -1.84, "rev-vdW-DF2": -2.52}}, {"reaction": "I(g) → I(surface)", "mean_from_the_starting_surface": {"r²SCAN+rVV10": -3.83, "RPBE": -2.85, "rev-vdW-DF2": -3.62}, "methods_on_its_sign": "they agree"}, {"reaction": "HI(g) → I(surface) + 1/2 H₂(g)", "mean_from_the_starting_surface": {"r²SCAN+rVV10": -2.74, "RPBE": -1.82, "rev-vdW-DF2": -2.49}, "methods_on_its_sign": "they agree"}], "taking_off_an_atom": {"about": "The energy to take one atom of the surface into the gas, alone or with ligands from within 5 Å. PET-MAD-S ranked up to 12 unlike atoms that have enough within that reach, mostly with only their own and the nearest others, and DFT relaxed what the easiest of those left behind. That had no further search, so each value is an upper bound on its reaction's energy in this cell. A lone atom was taken from a modified site. Bonds and moves are net changes, since a like atom can drop into the hole. Only these products were tried.", "from_this_surface": [{"leaves_as": "Ru(g)", "its_unpaired_electrons_in_r²SCAN+rVV10": 4, "energy_eV": {"r²SCAN+rVV10": 8.28, "RPBE": 7.26, "rev-vdW-DF2": 8.66}, "methods_on_the_sign": "they agree", "bonds_cut": {"Ru–Ru": 9, "Ru–I": 1}, "atoms_tried": 1, "largest_move_of_the_rest_Å": 0.26}, {"leaves_as": "RuI₃(g)", "its_unpaired_electrons_in_r²SCAN+rVV10": 3, "energy_eV": {"r²SCAN+rVV10": 11.17, "RPBE": 8.04, "rev-vdW-DF2": 10.72}, "methods_on_the_sign": "they agree", "bonds_cut": {"Ru–Ru": 9, "Ru–I": 8}, "its_ligands": "It had 1 of its 3 ligands, and took 2 from other atoms.", "atoms_tried": 2, "largest_move_of_the_rest_Å": 0.07}], "from_the_starting_surface": [{"leaves_as": "Ru(g)", "its_unpaired_electrons_in_r²SCAN+rVV10": 4, "energy_eV": {"r²SCAN+rVV10": 8.33, "RPBE": 7.4, "rev-vdW-DF2": 8.71}, "methods_on_the_sign": "they agree", "bonds_cut": {"Ru–Ru": 9}, "atoms_tried": 1, "largest_move_of_the_rest_Å": 0.05}]}, "the_modified_layer": {"about": "All in r²SCAN+rVV10, as means over each group. For the surface's own atoms, two numbers are the values before and after the modification. Bonds are judged by distance. A back bond joins two of the starting surface's atoms, other than H and terminal groups, and counts as broken once it's 25% longer or another atom has gone into it. ICOHP (more negative for a stronger covalent bond, and not a bond energy) and the bond order ICOBI come from our DFT code's own, still provisional projection, and compare only between bonds of the same elements. Bader's charges are left out where their basins are in doubt. Löwdin's depend on the projection, and show only trends.", "added_atoms": [{"atoms": "3 I, bonded to 3 Ru, in an fcc hollow", "height_over_those_Å": 2.25, "Bader_charge_e": -0.23, "Löwdin_charge_e": -0.03, "I–Ru": {"length_Å": 2.736, "ICOHP_eV": -1.77, "ICOBI": 0.32}}], "lowest_and_highest_added_atom_over_the_starting_top_Å": [2.24, 2.24], "mean_distance_to_the_nearest_like_added_atom_Å": {"I": 4.67}, "the_surface's_atoms": [{"atoms": "9 Ru, bonded to 1 I of the added atoms", "rise_Å": 0.0, "Bader_charge_e": [-0.06, 0.02], "change_of_Löwdin_charge_e": 0.03, "back_bonds_an_atom": {"before": 9.0, "kept": 9.0}, "kept_back_bonds": {"to": "Ru", "length_Å": [2.656, 2.661], "ICOHP_eV": [-1.57, -1.52], "ICOBI": [0.358, 0.336]}}], "broken_back_bonds_in_the_cell": 0}, "levels_eV": {"work_function_before_and_after": {"r²SCAN+rVV10": [5.08, 4.29], "RPBE": [4.8, 4.05], "rev-vdW-DF2": [5.23, 4.35]}, "its_change": {"r²SCAN+rVV10": -0.78, "RPBE": -0.75, "rev-vdW-DF2": -0.88}}, "other_structures": {"others_that_r²SCAN+rVV10_relaxed_to_within_0.01_to_0.2_eV_a_cell": 4, "some_with_other_sites_or_bonds (which needn't be the next lowest)": [{"r²SCAN+rVV10_energy_above_this_one_eV_a_cell": 0.12, "added_atoms": "2 I bonded to 3 Ru, in an hcp hollow; 1 I bonded to 3 Ru, in an fcc hollow. Broken bonds of the surface's own: 0."}]}, "structure": {"about": "Relaxed in r²SCAN+rVV10, in Cartesian Å, and without its 36 deepest atoms.", "cell": [[9.343, 0.0, 0.0], [-4.671, 8.091, 0.0], [0.0, 0.0, 28.0]], "added": ["I 4.67 5.39 12.69", "I 0.00 5.40 12.69", "I 7.01 1.35 12.69"], "others": ["Ru 5.43 1.35 10.45", "Ru 0.79 4.02 10.45", "Ru -3.88 6.76 10.45", "Ru 5.44 4.04 10.44", "Ru -1.55 5.41 10.44", "Ru 3.12 5.38 10.44", "Ru 7.80 0.01 10.44", "Ru 0.76 6.75 10.44", "Ru -1.55 2.69 10.44", "Ru 3.10 0.03 10.44", "Ru 0.81 1.35 10.44", "Ru 3.10 2.67 10.44", "Ru 1.56 5.39 8.40", "Ru 6.23 2.69 8.40", "Ru 3.90 6.74 8.40", "Ru 6.23 5.40 8.40", "Ru -0.78 4.05 8.40", "Ru 6.23 0.00 8.40", "Ru -0.78 6.75 8.40", "Ru 3.89 4.04 8.40", "Ru -0.77 1.35 8.40", "Ru 1.56 2.69 8.40", "Ru 3.88 1.35 8.40", "Ru 1.56 0.01 8.40"]}, "run_times": ["r²SCAN+rVV10 relaxation of the starting surface in our DFT code, with other functionals' single points (60 atoms): 1,466 s on 16 vCPUs (AMD EPYC).", "r²SCAN+rVV10 relaxations of a gas in our DFT code, with other functionals' single points, 6 runs (1 to 4 atoms): 29 to 4,167 s each on 8 vCPUs (AMD EPYC, Intel Xeon).", "relaxations with the treatment undone, on the learned potential PET-MAD-S (1.6): 26 s on 32 vCPUs (AMD EPYC 9755).", "r²SCAN+rVV10 relaxations of the surfaces that products leave behind, in our DFT code, with other functionals' single points, 2 runs (59 to 62 atoms): 719 to 2,196 s each on 32 vCPUs (AMD EPYC).", "basin hopping on the learned potentials PET-MAD-XS and PET-MAD-S (1.6), 2 runs (63 atoms): 526 to 672 s each on 16 vCPUs (AMD EPYC, Intel Xeon).", "r²SCAN+rVV10 relaxations of a coverage's candidates in our DFT code, with other functionals' single points (63 atoms): 3,072 s on 32 vCPUs (AMD EPYC).", "relaxations with a learned potential, and not DFT (63 atoms): 1 s on one shared H100."]}